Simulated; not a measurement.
{"formula": "AgGaOS", "space_group": "P2_1/c", "property": "Seebeck coefficient against doping and temperature", "of": {"carriers": "holes"}, "method": {"name": "Boltzmann equation at a constant relaxation time, on r²SCAN's bands with spin–orbit coupling", "program": "The DFT code and BoltzTraP2 26.3.1", "known_error": "In our only tests with gaps over 1 eV in r²SCAN, on three oxides and TiCoSb, whose gaps reach 2.2 eV, it fell short of all 14 measured coefficients, typically by a third. Our checks add no k-points between the lines that a note describes, so a value can occasionally be off by several times what they show, above all where many bands cross near an edge, as in a supercell."}, "notes": ["Each mass is that of one parabolic band with as many holes and the same conductivity or Seebeck coefficient.", "The values without an axis are for grains of all orientations side by side. In so low a symmetry the axes are the conductivity's principal ones, which are found anew at each doping and temperature.", "While one sign of carrier conducts, the coefficient depends on how the relaxation time changes with energy, and not on its length. The second set of values has scattering in proportion to the density of states, which in doped crystals missed measurements by more, nearly always falling short, and sometimes had the wrong sign.", "Doping only moves the Fermi level in the static crystal's bands, which is crude at 10²¹ per cm³. Phonon drag and polarons are left out, and whether the crystal can be so doped or so heated isn't calculated.", "The remaining notes are on the crystal's structure and ground state.", "r²SCAN puts Cu's and Ag's filled d levels too high, so such a compound's gap is typically 0.6 to 1.1 eV too narrow, and can close."], "caution": "Some of these results are doubtful; see the notes after them.", "values": {"net_doping_per_cm3": [1e+18, 1e+19, 1e+20, 1e+21], "seebeck_coefficient_microvolt_per_K": {"300 K": [717, 518, 322, 136], "600 K": [781, 583, 384, 187], "900 K": [765, 613, 415, 216]}, "seebeck_coefficient_with_scattering_by_density_of_states_microvolt_per_K": {"300 K": [676, 478, 284, 126], "600 K": [773, 575, 378, 189], "900 K": [-203, 586, 413, 216]}, "seebeck_coefficient_by_axis_microvolt_per_K": {"best conducting": {"300 K": [721, 523, 326, 138], "600 K": [783, 585, 386, 189], "900 K": [789, 615, 417, 219]}, "second": {"300 K": [720, 522, 326, 141], "600 K": [784, 586, 387, 190], "900 K": [783, 613, 415, 216]}, "third": {"300 K": [662, 464, 266, 76], "600 K": [730, 531, 333, 141], "900 K": [344, 573, 381, 189]}}, "conductivity_over_relaxation_time_1e18_per_ohm_m_s": {"300 K": [0.018, 0.18, 1.7, 16], "600 K": [0.015, 0.15, 1.5, 14], "900 K": [0.014, 0.13, 1.3, 13]}, "conductivity_over_relaxation_time_by_axis_1e18_per_ohm_m_s": {"best conducting": {"300 K": [0.026, 0.26, 2.6, 24], "600 K": [0.023, 0.23, 2.2, 21], "900 K": [0.021, 0.21, 2.0, 20]}, "second": {"300 K": [0.023, 0.23, 2.3, 21], "600 K": [0.02, 0.2, 2.0, 19], "900 K": [0.019, 0.18, 1.8, 18]}, "third": {"300 K": [0.0038, 0.037, 0.36, 2.3], "600 K": [0.002, 0.02, 0.2, 1.6], "900 K": [0.002, 0.015, 0.15, 1.3]}}, "undoped_seebeck_coefficient_microvolt_per_K": {"900 K": -473}, "undoped_seebeck_coefficient_with_scattering_by_density_of_states_microvolt_per_K": {"900 K": -666}, "undoped_seebeck_coefficient_by_axis_microvolt_per_K": {"best conducting": {"900 K": -689}, "second": {"900 K": -350}, "third": {"900 K": -308}}, "undoped_conductivity_over_relaxation_time_1e18_per_ohm_m_s": {"900 K": 0.0064}, "undoped_conductivity_over_relaxation_time_by_axis_1e18_per_ohm_m_s": {"best conducting": {"900 K": 0.0076}, "second": {"900 K": 0.0058}, "third": {"900 K": 0.0056}}, "undoped_carriers_of_each_sign_per_cm3": {"900 K": 6.7e+16}, "fermi_level_below_the_valence_band_top_eV": {"300 K": [-0.15, -0.09, -0.03, 0.05], "600 K": [-0.36, -0.24, -0.12, 0.01], "900 K": [-0.58, -0.4, -0.22, -0.03]}, "conductivity_mass_in_electron_masses": {"300 K": [1.6, 1.6, 1.6, 1.8], "600 K": [1.9, 1.9, 1.9, 2.0], "900 K": [2.1, 2.1, 2.1, 2.2]}, "seebeck_mass_in_electron_masses": {"300 K": [5.6, 5.6, 5.6, 5.3], "600 K": [4.6, 4.6, 4.6, 4.3], "900 K": [3.9, 3.9, 3.9, 3.7]}, "highest_power_factor_over_relaxation_time_1e10_W_per_m_K2_s": {"300 K": 31, "600 K": 50, "900 K": 60}, "doping_at_that_power_factor_per_cm3": {"300 K": 7e+20, "600 K": 1e+21, "900 K": 1e+21}, "seebeck_coefficient_at_that_power_factor_microvolt_per_K": {"300 K": 166, "600 K": 187, "900 K": 216}, "gap_of_these_bands_eV": 1.25}, "structure": {"cell": {"a": 9.218, "b": 5.508, "c": 5.834, "beta": 98.09}, "sites": [["Ag", "4e", 0.0398, 0.2183, 0.3365], ["Ga", "4e", 0.3992, 0.0887, 0.3128], ["O", "4e", 0.4578, 0.1626, 0.6294], ["S", "4e", 0.1906, 0.5384, 0.6181]], "relaxed_in": "r²SCAN", "starting_structure": "a calculated one from the Open Quantum Materials Database"}, "ground_state": {"method": "r²SCAN", "program": "dft", "energy_above_hull_meV_per_atom": 103, "magnetic_order": "none"}, "notes_on_the_results": {"notes": ["The undoped crystal's own electrons and holes change the coefficient by 10 μV/K or more up to 10¹⁸ per cm³ at 900 K, and the second set's often at heavier doping and lower temperature too. Those values hang on the gap, and on giving electrons and holes the same relaxation time. r²SCAN usually makes a gap too narrow. HSE06 gives these bands a gap of 1.91 eV.", "The bands have a gap of 1.25 eV, against a gap of 1.26 eV without spin–orbit coupling.", "Within 0.3 eV of their top, the valence bands have maxima at a point near k = (0.4, 0.36, −0.36) (4 valleys), at the zone-boundary point k = (0.5, 0.5, −0.5) (one valley, 0.06 eV lower), at the zone-boundary point k = (0.5, 0, 0) (one valley, 0.15 eV lower), at the zone-boundary point k = (0.5, 0.5, −0.5) (one valley, 0.17 eV lower) and further off at other points. Here k is in the reciprocal axes of the conventional cell. Valleys with a barrier of under 15 meV between them count as one. Where two bands cross, the interpolation can make the crossing look like a valley.", "The sums count the calculated bands' states within 1.2 eV of the band edges, with BoltzTraP2's limit on the Fermi function's argument (fd._FD_XMAX) set to 60. For the second set, our script finds the mean squared velocity at each energy in bins of 0.005 meV, on up to eight randomly shifted k-meshes.", "BoltzTraP2 interpolated the bands from 818 k-points that symmetry leaves distinct, and misses further points near the edges by about 1 meV. The crystal's lattice planes lie up to 9.1 Å apart, so each k-point near a band edge was put on a line of 12 across the zone, at right angles to those planes. As a check, the sums were repeated with lines of half as many, and with a Fourier series that is smoother from one line to the next, each time with other random shifts. That changes the given tables of Seebeck coefficients and conductivities by 5% or less, with a coefficient's size taken as at least 86 μV/K and at most 500.", "The undoped values hang on the gap, and the coefficient above all on the assumption that electrons and holes have the same relaxation time. At 900 K they hold only for a perfect crystal, since a real one's defects can outnumber so few carriers. At 300 and 600 K so few carriers cross the gap that they aren't given.", "The highest power factor is sought among the dopings of 10¹⁷ to 10²¹ per cm³ that give the coefficient the carriers' own sign, and leave the Fermi level within 0.5 eV of the gap. At 600 and 900 K it is still rising at one of those limits.", "The remaining notes are on the crystal's structure and ground state.", "The crystal's relaxation began in space group P2_1 with 16 atoms in the primitive cell, and ended within 0.03 Å of the higher symmetry of space group P2_1/c.", "Started from a learned potential's guess instead, DFT relaxes the crystal into another form, with space group P2_1/c and 18.66 Å³ per atom, which is 7 meV per atom lower, and which the energy above the hull doesn't count."]}, "run_times": {"this_property": ["r²SCAN+SOC single point with band energies, 4 runs (16 atoms, 36 k-points): from 32 s (bands at 48 k-points) to 53 s (bands at 118 k-points) on 16 vCPUs (Intel Xeon), summing to 2.9 min.", "r²SCAN+SOC single point with band energies, 3 runs (16 atoms, 36 k-points, bands at 174 k-points): 2.1 to 2.8 min each on 16 vCPUs (Intel Xeon), summing to 7.0 min.", "BoltzTraP2, band interpolation and Boltzmann transport, 3 runs (16 atoms, 8 bands): from 24 s (818 irreducible k-points) to 31 s (530 irreducible k-points) on 4 vCPUs (Intel Xeon), summing to 80 s.", "BoltzTraP2, band interpolation and search for valleys (16 atoms, 8 bands, 302 irreducible k-points): 2 s on 4 vCPUs (AMD EPYC).", "Together these used 2.7 vCPU-hours."]}}